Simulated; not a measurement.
{"material": "amorphous Dy₀.₈Si₀.₂O₁.₆ on InP", "family": "amorphous insulators on silicon, germanium and other cubic channels", "design": {"channel": "InP", "host": "Dy", "guest": "Si", "share": 0.2, "nitrogen": 0}, "what": "one cell of amorphous Dy₀.₈Si₀.₂O₁.₆", "formula": "Dy32O64Si8", "method": "Quenched from the melt with the learned potential PET-MAD, which also gave the vibrations, and relaxed with its cell in r²SCAN (our DFT code). The gap with vibrations is from one snapshot, so its difference from the gap at rest is noisy. A gap is at Γ. It passes over one filled level for every 20 anions, and up to as many empty ones that are spread over fewer than ten atoms. The optical permittivity is from r²SCAN in VASP.", "check_against_measurements": {"summary": "This method failed its check, against internal photoemission from one group on 12 channels and photoemission from seven groups on silicon. Between channels, a change in the insulator's conduction edge over the channel's valence edge was 0.68 eV off (root mean square), where 0.5 was allowed and predicting no change gives 0.70. A change of insulator was 0.69 eV off for electrons, against 0.64, and 0.87 for holes, against 0.92. Without silica, both were about twice as far off as predicting no change. Against internal photoemission, the conduction edges of insulators other than silica lay 0.5 eV too low on silicon, on average, and 0.5 eV too high on germanium. Barriers for holes were 0.7 eV too high on average, and Al₂O₃'s and HfO₂'s on silicon 0.9 to 2.3 eV too high. Nine of the alloy channels weren't compared, SiGe among them. The channel's gap, which the barrier for electrons subtracts, is unchecked, as are the density, the permittivity and the bonds.", "properties": {}}, "known_limit": "Where our DFT code holds a lanthanide's 4f shell in the core, it uses pslibrary's PAW files with an added f projector. That projector was set by agreement with VASP, so a repeat in VASP isn't wholly independent.", "caveats": ["The learned potential treated Dy as Y. DFT has Dy with its 4f shell in the core, so the edges leave out any 4f levels.", "By our own rule, a cell is partly crystallised if its cations' strongest Bragg peak is over half a perfect crystal's. Glassy ones have 0.15 to 0.4 of it, and some lie between.", "The hybrid's gaps of these glasses can miss those of real films by about 2 eV either way. Silica's is 9.9 eV against a measured 8.9 (Afanas'ev and Stesmans, 2000)."], "quench_ps": 13.8, "partly_crystallised": false, "density_g_cm3": 7.134, "optical_permittivity_zz": 3.445, "gap_ev": {"r2scan": 4.465, "hse06": 5.47, "dielectric_dependent_pbe0": 6.575, "dielectric_dependent_pbe0_with_vibrations": 6.304}, "cations": {"Dy": {"anions_around": 6.438, "median_bond_angstrom": 2.294}, "Si": {"anions_around": 4.0, "median_bond_angstrom": 1.631}}, "largest_force_left_ev_angstrom": 0.035, "structure_from_learned_potential": {"lattice_angstrom": [[11.513, 0.0, 0.0], [0.0, 11.513, 0.0], [0.0, 0.0, 11.513]], "sites_fractional": [["O", 0.3306, 0.3496, 0.6131], ["O", 0.3218, 0.4415, 0.3386], ["O", 0.7892, 0.4184, 0.0402], ["O", 0.9485, 0.1039, 0.1165], ["O", 0.0974, 0.4056, 0.6011], ["O", 0.3566, 0.0483, 0.7834], ["Si", 0.5349, 0.6564, 0.856], ["Si", 0.2115, 0.3783, 0.6801], ["Dy", 0.8965, 0.9923, 0.5171], ["O", 0.8389, 0.9219, 0.6877], ["Dy", 0.256, 0.0154, 0.6029], ["O", 0.5436, 0.7692, 0.9418], ["O", 0.1167, 0.0227, 0.758], ["Dy", 0.9175, 0.368, 0.7171], ["Dy", 0.4499, 0.2136, 0.7142], ["O", 0.7916, 0.2547, 0.8249], ["Dy", 0.4147, 0.8134, 0.0786], ["Si", 0.0793, 0.7684, 0.5853], ["O", 0.6111, 0.5503, 0.9067], ["O", 0.7683, 0.1457, 0.4917], ["Dy", 0.5808, 0.0906, 0.477], ["Dy", 0.7629, 0.7017, 0.6722], ["Dy", 0.5761, 0.0628, 0.0886], ["O", 0.6285, 0.5095, 0.4295], ["O", 0.8433, 0.574, 0.3634], ["O", 0.1387, 0.8676, 0.2317], ["Dy", 0.8701, 0.5669, 0.932], ["O", 0.1402, 0.7765, 0.7135], ["O", 0.5917, 0.8766, 0.1348], ["O", 0.8801, 0.6326, 0.1065], ["Dy", 0.8875, 0.4651, 0.2037], ["O", 0.3694, 0.0137, 0.0897], ["O", 0.2592, 0.4594, 0.042], ["O", 0.9863, 0.1023, 0.3719], ["Si", 0.0683, 0.1546, 0.7593], ["O", 0.0292, 0.3665, 0.1038], ["Dy", 0.8171, 0.1141, 0.2733], ["O", 0.4014, 0.7132, 0.4323], ["O", 0.882, 0.3939, 0.5341], ["Dy", 0.4693, 0.5663, 0.3101], ["O", 0.5758, 0.7158, 0.7344], ["O", 0.1808, 0.2471, 0.7452], ["O", 0.8618, 0.9922, 0.9208], ["Dy", 0.6589, 0.8601, 0.3165], ["Dy", 0.2276, 0.7356, 0.3305], ["Dy", 0.6125, 0.3074, 0.2097], ["Dy", 0.1429, 0.3485, 0.9455], ["O", 0.1853, 0.1577, 0.4803], ["O", 0.4033, 0.6078, 0.8715], ["O", 0.4911, 0.3183, 0.8713], ["Dy", 0.9781, 0.8503, 0.817], ["O", 0.817, 0.9359, 0.3648], ["Dy", 0.2186, 0.6612, 0.8472], ["Dy", 0.7223, 0.8389, 0.9932], ["O", 0.4058, 0.1275, 0.5454], ["O", 0.0241, 0.1893, 0.8863], ["O", 0.5869, 0.0471, 0.6812], ["O", 0.9525, 0.7073, 0.6111], ["O", 0.2463, 0.1853, 0.0185], ["O", 0.8193, 0.7446, 0.8581], ["O", 0.0418, 0.404, 0.3491], ["O", 0.9755, 0.1759, 0.6552], ["Dy", 0.1766, 0.4503, 0.216], ["Dy", 0.6556, 0.3883, 0.8102], ["O", 0.1399, 0.6786, 0.4957], ["O", 0.7848, 0.3142, 0.2952], ["O", 0.5397, 0.2679, 0.3889], ["Si", 0.7121, 0.6183, 0.3927], ["O", 0.9878, 0.4317, 0.8736], ["Dy", 0.7052, 0.3412, 0.4844], ["Si", 0.9404, 0.9884, 0.0403], ["O", 0.2951, 0.914, 0.4232], ["Si", 0.4084, 0.8434, 0.4825], ["O", 0.6088, 0.3031, 0.6482], ["O", 0.3014, 0.8305, 0.9241], ["O", 0.0982, 0.6184, 0.245], ["O", 0.2765, 0.1646, 0.2513], ["Dy", 0.4922, 0.9105, 0.774], ["O", 0.5293, 0.9062, 0.4475], ["O", 0.3833, 0.8641, 0.6201], ["Dy", 0.0182, 0.2599, 0.4689], ["O", 0.8745, 0.8849, 0.1129], ["Dy", 0.0246, 0.7499, 0.1187], ["O", 0.7177, 0.7209, 0.4885], ["O", 0.6256, 0.9886, 0.9107], ["O", 0.7923, 0.5165, 0.7411], ["O", 0.0612, 0.9311, 0.9912], ["O", 0.7203, 0.1802, 0.0963], ["Dy", 0.8765, 0.2582, 0.0046], ["Dy", 0.1561, 0.0292, 0.3272], ["Dy", 0.4398, 0.4514, 0.9958], ["Dy", 0.7474, 0.0698, 0.7771], ["O", 0.075, 0.9016, 0.533], ["Dy", 0.9987, 0.5427, 0.4699], ["O", 0.5259, 0.4628, 0.1609], ["O", 0.2189, 0.4666, 0.7887], ["O", 0.0513, 0.6932, 0.9319], ["O", 0.6433, 0.6719, 0.281], ["Si", 0.3346, 0.1526, 0.1231], ["Dy", 0.2335, 0.0076, 0.9264], ["O", 0.3594, 0.6843, 0.1964], ["Dy", 0.3465, 0.272, 0.4281], ["O", 0.4588, 0.2193, 0.1175], ["O", 0.6285, 0.0631, 0.28]]}, "structure_after_r2scan": {"lattice_angstrom": [[11.614, 0.003, 0.064], [0.003, 11.232, 0.4], [0.064, 0.4, 11.521]], "sites_fractional": [["O", 0.329, 0.3527, 0.6071], ["O", 0.3141, 0.4446, 0.3353], ["O", 0.7957, 0.4186, 0.0474], ["O", 0.9465, 0.1031, 0.1089], ["O", 0.0973, 0.4117, 0.5938], ["O", 0.3546, 0.0465, 0.7856], ["Si", 0.5393, 0.6536, 0.8613], ["Si", 0.2107, 0.3837, 0.6737], ["Dy", 0.8898, 0.9675, 0.506], ["O", 0.8368, 0.9154, 0.686], ["Dy", 0.2541, 0.0083, 0.6104], ["O", 0.5488, 0.7658, 0.9447], ["O", 0.1164, 0.0197, 0.7612], ["Dy", 0.9207, 0.384, 0.7115], ["Dy", 0.4487, 0.2142, 0.7119], ["O", 0.7973, 0.2622, 0.8195], ["Dy", 0.4211, 0.8151, 0.0778], ["Si", 0.0808, 0.7644, 0.5848], ["O", 0.6084, 0.5385, 0.9139], ["O", 0.7659, 0.1266, 0.526], ["Dy", 0.5756, 0.0887, 0.4791], ["Dy", 0.7658, 0.7112, 0.6718], ["Dy", 0.5757, 0.0779, 0.0614], ["O", 0.6307, 0.5096, 0.4366], ["O", 0.8415, 0.5757, 0.358], ["O", 0.1375, 0.8714, 0.2373], ["Dy", 0.8794, 0.5689, 0.9397], ["O", 0.1335, 0.7687, 0.7154], ["O", 0.5938, 0.8915, 0.1254], ["O", 0.8881, 0.6279, 0.1126], ["Dy", 0.8878, 0.454, 0.2083], ["O", 0.3727, 0.0148, 0.09], ["O", 0.2555, 0.4791, 0.028], ["O", 0.9778, 0.0997, 0.3755], ["Si", 0.0689, 0.1555, 0.7663], ["O", 0.0348, 0.3706, 0.1039], ["Dy", 0.8199, 0.11, 0.2585], ["O", 0.4042, 0.7064, 0.4395], ["O", 0.8816, 0.3945, 0.5276], ["Dy", 0.4724, 0.5585, 0.315], ["O", 0.5826, 0.7189, 0.7384], ["O", 0.1798, 0.2493, 0.7451], ["O", 0.864, 0.0005, 0.9091], ["Dy", 0.6459, 0.8679, 0.3105], ["Dy", 0.2351, 0.7349, 0.3349], ["Dy", 0.6104, 0.2953, 0.2172], ["Dy", 0.1448, 0.3507, 0.9457], ["O", 0.1798, 0.1556, 0.4852], ["O", 0.4075, 0.6077, 0.8723], ["O", 0.4925, 0.309, 0.8715], ["Dy", 0.9828, 0.8526, 0.8195], ["O", 0.808, 0.9337, 0.3516], ["Dy", 0.2228, 0.6544, 0.8611], ["Dy", 0.724, 0.8483, 0.9849], ["O", 0.4012, 0.1236, 0.5485], ["O", 0.0376, 0.1791, 0.8984], ["O", 0.5805, 0.0463, 0.675], ["O", 0.9498, 0.711, 0.5952], ["O", 0.2473, 0.1902, 0.0224], ["O", 0.8221, 0.7449, 0.8609], ["O", 0.0413, 0.3962, 0.3435], ["O", 0.971, 0.1841, 0.6701], ["Dy", 0.1758, 0.4574, 0.2098], ["Dy", 0.6561, 0.3886, 0.8066], ["O", 0.1452, 0.6766, 0.5003], ["O", 0.7812, 0.3016, 0.3033], ["O", 0.5354, 0.2738, 0.3953], ["Si", 0.7135, 0.622, 0.3922], ["O", 0.9854, 0.4256, 0.8756], ["Dy", 0.7088, 0.3371, 0.4861], ["Si", 0.9385, 0.9916, 0.0301], ["O", 0.2944, 0.9096, 0.4293], ["Si", 0.4067, 0.8361, 0.4902], ["O", 0.6156, 0.2956, 0.6527], ["O", 0.2997, 0.8297, 0.9325], ["O", 0.0971, 0.6201, 0.2631], ["O", 0.279, 0.159, 0.2555], ["Dy", 0.4923, 0.9086, 0.7764], ["O", 0.5247, 0.9054, 0.4494], ["O", 0.3831, 0.8547, 0.6277], ["Dy", 0.0113, 0.2529, 0.4751], ["O", 0.8706, 0.8839, 0.1065], ["Dy", 0.0239, 0.7536, 0.1241], ["O", 0.7199, 0.7242, 0.4845], ["O", 0.6275, 0.9988, 0.897], ["O", 0.7925, 0.5232, 0.7418], ["O", 0.0591, 0.929, 0.991], ["O", 0.722, 0.1844, 0.0887], ["Dy", 0.8798, 0.2623, 0.9937], ["Dy", 0.151, 0.0247, 0.3393], ["Dy", 0.4409, 0.4383, 0.0004], ["Dy", 0.7519, 0.0854, 0.739], ["O", 0.0785, 0.9045, 0.5287], ["Dy", 0.0061, 0.5474, 0.4505], ["O", 0.5224, 0.4595, 0.1654], ["O", 0.2172, 0.4708, 0.7795], ["O", 0.0522, 0.6923, 0.9402], ["O", 0.6402, 0.6772, 0.2801], ["Si", 0.3353, 0.1515, 0.1265], ["Dy", 0.2317, 0.0121, 0.9322], ["O", 0.3629, 0.6849, 0.2033], ["Dy", 0.3373, 0.2688, 0.4276], ["O", 0.4543, 0.2289, 0.1137], ["O", 0.6244, 0.0785, 0.2772]]}, "run_times": ["r²SCAN and HSE06 on the channel's crystal in our DFT code (8 atoms): 28 s on 16 vCPUs (AMD EPYC).", "melt, quench and vibrations of the glass with PET-MAD, 6 runs (104 atoms): 2,718 to 3,386 s each on 4 vCPUs (AMD EPYC).", "r²SCAN relaxation of the glass in our DFT code, 6 runs (104 atoms): 102 to 587 s each on 16 vCPUs (AMD EPYC, Intel Xeon).", "levels of the glass in our DFT code, once with HSE06 and twice with dielectric-dependent PBE0, 6 runs (104 atoms): 257 to 673 s each on 16 vCPUs (AMD EPYC, Intel Xeon).", "melt and quench of the insulator on the channel with PET-MAD, 10 runs (243 atoms): 909 to 1,371 s each on 16 vCPUs (AMD EPYC, Intel Xeon).", "r²SCAN relaxation of the stack in our DFT code, 10 runs (243 atoms): 251 to 944 s each on 16 vCPUs (AMD EPYC, Intel Xeon)."]}